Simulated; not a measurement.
{"formula": "Sc2Co17C2", "space_group": "C2/m", "property": "magnetic ground state among collinear orders", "method": {"name": "r²SCAN", "program": "dft", "known_error": "On metals of V to Ni other than oxides and halides in our tests, it told rightly whether a magnet has a net moment or is an antiferromagnet in 82 of 96, made strong magnets' net moments 14% too large on average, and gave moments to 13 of 22 that have no magnetic order. Its competing phases and elements may have used any of our builds. Put on one zero, their energies agreed within 0.13 meV per atom in nine of ten, but about one magnetic run in fifty ended in another state."}, "notes": ["The moments are spins alone, and a site's is that within a sphere whose radius is about 0.4 of its atom's shortest bond.", "A label such as Co1 counts that element's sites, in the structure's order.", "Moments that are too large can reverse the polarisation's sign, as they do in iron.", "r²SCAN puts the magnetic metals Cr, Fe and Co too low in energy beside many of their compounds, so one that has been made can seem unstable, most of all where that element is among its competing phases.", "In our tests r²SCAN made most magnetic metals' net moments too large, a few by over half. A weak moment can be several times too large, and even a large one may not be real."], "caution": "Some of these results are doubtful; see the notes after them.", "values": {"magnetic_order": "ferromagnetic", "kind_of_order_is_decided_in_this_method": true, "net_moment_μB_per_formula_unit": 28.69, "magnetisation_T": 1.38, "site_moments_μB": {"Sc": -0.12, "Co1": 2.05, "Co2": 1.97, "Co3": 1.97, "Co4": 1.96, "Co5": 2.0, "Co6": 1.59, "Co7": 1.64, "C": 0.03}, "spin_polarisation_at_fermi_level_percent": -53, "list_of_orders": [{"order": "parallel spins", "energy_meV_per_magnetic_atom": 0}, {"order": "spins opposed in none of the Co2–Co5 pairs at 2.35 Å, none of the Co2–Co7 pairs at 2.37 Å, all of the Co1–Co6 pairs at 2.39 Å and none of the Co2–Co4 pairs at 2.51 Å", "energy_meV_per_magnetic_atom": 57}, {"order": "spins opposed in none of the Co2–Co5 pairs at 2.35 Å, none of the Co2–Co7 pairs at 2.37 Å, none of the Co1–Co6 pairs at 2.39 Å and all of the Co2–Co4 pairs at 2.51 Å", "energy_meV_per_magnetic_atom": 89}, {"order": "spins opposed in all of the Co2–Co5 pairs at 2.35 Å, none of the Co2–Co7 pairs at 2.37 Å, none of the Co1–Co6 pairs at 2.39 Å and none of the Co2–Co4 pairs at 2.51 Å", "energy_meV_per_magnetic_atom": 169}]}, "structure": {"cell": {"a": 9.409, "b": 8.156, "c": 6.384, "beta": 99.78}, "sites": [["Sc", "4i", 0.3407, 0, 0.1518], ["Co", "2a", 0, 0, 0], ["Co", "4f", 0.25, 0.25, 0.5], ["Co", "4h", 0, 0.3108, 0.5], ["Co", "4i", 0.0975, 0, 0.4064], ["Co", "4i", 0.3447, 0, 0.6452], ["Co", "8j", 0.0999, 0.2501, 0.1554], ["Co", "8j", 0.1349, 0.1451, 0.7739], ["C", "4e", 0.25, 0.25, 0]], "relaxed_in": "r²SCAN", "starting_structure": "a guess, made by putting other elements into a known structure and scaling its cell"}, "ground_state": {"method": "r²SCAN", "program": "dft", "energy_above_hull_meV_per_atom": 106}, "notes_on_the_results": {"notes": ["By their coarse meshes of k-points, the list's energies can be several meV off.", "The polarisation is averaged over about 0.1 eV, and is negative since it favours the minority spin.", "This is the lowest state found from 35 collinear starts. The list's distances and energies, per Co, are from rougher runs with fewer k-points, on the structure relaxed from parallel spins. The list leaves out further states, from +120 up."]}}